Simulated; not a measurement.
{"formula": "Ca2NiPt3Sb4", "space_group": "P-4m2", "property": "relaxed structure and formation energy", "method": {"name": "r²SCAN", "program": "our DFT code", "known_error": "On compounds other than oxides and halides in our tests, it missed measured formation enthalpies by 0.06 eV per atom and volumes by 1.6% on average. Its competing phases and elements may have used any of our builds. Put on one zero, their energies agreed within 0.13 meV per atom in nine of ten, but about one magnetic run in fifty ended in another state."}, "notes": ["A learned potential took the relaxation's first steps, and DFT finished it. No distortion of lower symmetry was looked for, except any that an order of spins or orbitals brings, so the crystal may be unstable against one.", "The values with spin–orbit coupling rest on a further run, with no atom moved. All the others leave it out. In our tests on six compounds, our DFT code and VASP differed by 0.01 eV per atom on average in the coupling's effect on the formation energy.", "The hull is built from a list of measured and predicted phases of these elements, in the same method. Most of those were relaxed by a learned potential and then loosely by DFT, which in a few left the potential's cell as it was.", "In our tests the cohesive energies of 22 transition metals missed by 0.4 eV per atom on average, and a compound carries its elements' errors in proportion.", "The states at the Fermi level are averaged over about 0.1 eV.", "A label such as Pt1 counts that element's sites, in the structure's order.", "Our list of phases has no other structure of this formula, so none was compared."], "values": {"formation_energy_eV_per_atom": -0.699, "energy_above_hull_meV_per_atom": 112, "cohesive_energy_eV_per_atom": 4.3, "band_gap_eV": 0.0, "states_at_fermi_level_per_eV_per_atom": 0.48, "unenhanced_sommerfeld_coefficient_mJ_per_K2_per_mol_of_atoms": 1.12, "density_g_per_cm3": 9.1, "volume_Å3_per_atom": 22.1, "magnetic_order": "none", "formation_energy_with_spin_orbit_eV_per_atom": -0.677, "band_gap_with_spin_orbit_eV": 0.0, "states_at_fermi_level_with_spin_orbit_per_eV_per_atom": 0.49, "dimensions_of_bonding": 3, "is_polar": false, "nearest_neighbours_Å": {"Pt–Sb": 2.6, "Ni–Sb": 2.63, "Ca–Ni": 3.36}, "neighbours": {"Ca": "2 Ni at 3.36 Å, 6 Pt (2 at 3.36 and 4 at 3.52 Å) and 8 Sb (4 at 3.40 and 4 at 3.69 Å) [1 more Sb at 3.82 Å]", "Ni": "4 Sb at 2.63 Å, 4 Pt at 3.20 Å and 4 Ca at 3.36 Å", "Pt1": "4 Sb at 2.63 Å, 4 Ni at 3.20 Å and 4 Ca at 3.36 Å", "Pt2": "5 Sb (1 at 2.60 and 4 at 2.69 Å) and 4 Ca at 3.52 Å", "Sb1 and Sb2": "4 Pt at 2.69 Å, 4 Sb at 3.20 Å and 4 Ca at 3.69 Å [distorted cuboctahedron]", "Sb3": "3 Pt (1 at 2.60 and 2 at 2.63 Å), 2 Ni at 2.63 Å and 4 Ca at 3.40 Å [1 more Ca at 3.82 Å]"}, "lowest_mixture_of_other_formulas": [{"formula": "CaPtSb", "space_group": "Pnma", "share_of_atoms": 0.6, "formation_energy_eV_per_atom": -1.086, "structure_is_from": "the Materials Project"}, {"formula": "PtSb2", "space_group": "Pa-3", "share_of_atoms": 0.3, "formation_energy_eV_per_atom": -0.53, "structure_is_from": "the Materials Project"}, {"formula": "Ni", "share_of_atoms": 0.1}], "energy_above_that_mixture_meV_per_atom": 112}, "structure": {"cell": {"a": 4.53, "c": 10.77}, "sites": [["Ca", "2g", 0, 0.5, 0.2299], ["Ni", "1a", 0, 0, 0], ["Pt", "1b", 0.5, 0.5, 0], ["Pt", "2g", 0, 0.5, 0.6342], ["Sb", "1c", 0.5, 0.5, 0.5], ["Sb", "1d", 0, 0, 0.5], ["Sb", "2g", 0, 0.5, 0.8754]], "relaxed_in": "r²SCAN", "before_relaxation": {"source": "a calculated one from the Alexandria database", "space_group": "P-4m2", "cell": {"a": 4.556, "c": 10.915}, "sites": [["Ca", "2g", 0, 0.5, 0.2285], ["Ni", "1a", 0, 0, 0], ["Pt", "1b", 0.5, 0.5, 0], ["Pt", "2g", 0, 0.5, 0.636], ["Sb", "1c", 0.5, 0.5, 0.5], ["Sb", "1d", 0, 0, 0.5], ["Sb", "2g", 0, 0.5, 0.8751]]}}, "notes_on_the_results": {"notes": ["The formation energy is relative to fcc Ca, ferromagnetic fcc Ni, fcc Pt and rhombohedral Sb.", "No lower state came from starting with parallel or opposed spins."]}, "run_times": {"relaxation_and_ground_state": ["The learned potential PET-OMat, first guess at the structure, which DFT may not use (10 atoms): 7 s on 4 vCPUs (Intel Xeon).", "Our DFT code, r²SCAN single point, 8 runs: from 17 s (10 atoms, 144 k-points, light settings) to 88 s (20 atoms, 72 k-points, spin-polarised, light settings) on 4 vCPUs (Intel Xeon), summing to 6.2 min.", "Our DFT code, r²SCAN single point (20 atoms, 72 k-points, spin-polarised, light settings): 39 s on 16 vCPUs (Intel Xeon).", "Our DFT code, r²SCAN relaxation (10 atoms, 192 k-points, 4 steps): 15 s on 16 vCPUs (Intel Xeon).", "Our DFT code, r²SCAN single point with band energies (10 atoms, 196 k-points, bands at 121 k-points): 37 s on 16 vCPUs (Intel Xeon).", "Our DFT code, r²SCAN single point with density of states (10 atoms, 147 k-points, 1,176-point k-mesh for the density of states): 33 s on 16 vCPUs (Intel Xeon).", "Our DFT code, r²SCAN+SOC single point with density of states (10 atoms, 147 k-points, 1,176-point k-mesh for the density of states): 64 s on 16 vCPUs (Intel Xeon).", "Together these used 76 vCPU-minutes."]}}